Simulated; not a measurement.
{"formula": "TbBr", "space_group": "R-3m", "property": "relaxed structure and formation energy", "method": {"name": "r²SCAN+rVV10", "program": "our DFT code", "known_error": "On layered crystals in our tests, it missed measured formation enthalpies by 0.08 eV per atom and volumes by 1.9% on average. Its competing phases and elements may have used any of our builds. Put on one zero, their energies agreed within 0.13 meV per atom in nine of ten, but about one magnetic run in fifty ended in another state."}, "notes": ["Tb is calculated as trivalent, with its 4f electrons held in the core, so their moment and levels are left out. Its PAW file is pslibrary's, regenerated with an added f projector that was set by agreement with VASP.", "Its gap is called direct or indirect in the zone of the magnetic cell, which is twice as large as the crystal's primitive cell and folds its bands.", "r²SCAN+rVV10 can choose the wrong magnetic order, or give one to a crystal that really has none."], "caution": "Some of these results are doubtful; see the notes after them.", "values": {"formation_energy_eV_per_atom": -1.454, "energy_above_hull_meV_per_atom": 14, "band_gap_eV": 0.62, "gap_is_direct": false, "least_direct_gap_eV": 0.95, "density_g_per_cm3": 6.56, "volume_Å3_per_atom": 30.22, "magnetic_order_without_4f_moments": "antiferromagnetic", "kind_of_order_is_decided_in_this_method": true, "net_moment_without_4f_moments_μB_per_formula_unit": 0.0, "dimensions_of_bonding": 2, "is_polar": false, "nearest_neighbours_Å": {"Tb–Br": 2.9}, "neighbours": {"Tb": "3 Br at 2.90 Å and 9 Tb (3 at 3.52 and 6 at 3.78 Å)", "Br": "3 Tb at 2.90 Å"}, "lowest_mixture_of_other_formulas": [{"formula": "Tb2Br3", "space_group": "C2/m", "share_of_atoms": 0.833, "formation_energy_eV_per_atom": -1.762, "structure_is_by_analogy": true}, {"formula": "Tb", "share_of_atoms": 0.167}], "energy_above_that_mixture_meV_per_atom": 14}, "structure": {"cell": {"a": 3.776, "c": 29.368}, "sites": [["Tb", "6c", 0, 0, 0.1196], ["Br", "6c", 0, 0, 0.3876]], "relaxed_in": "r²SCAN+rVV10", "before_relaxation": {"source": "a calculated one from the Materials Project", "space_group": "R-3m", "cell": {"a": 3.827, "c": 30.225}, "sites": [["Tb", "6c", 0, 0, 0.121], ["Br", "6c", 0, 0, 0.3915]]}}, "notes_on_the_results": {"notes": ["DFT reaches this structure both by itself and after a learned potential has taken the relaxation's first steps. No distortion of lower symmetry was looked for, except any that an order of spins or orbitals brings, so the crystal may be unstable against one.", "The hull is built from a list of measured and predicted phases of these elements, in the same method. Most of those were relaxed by a learned potential and then loosely by DFT, which in a few left the potential's cell as it was. Unlike the crystal, the competing phases and elements weren't searched for opposed orders of spins that no one atom holds, which could lower some of them.", "Its only moments lie outside the 4f shells of Tb. The real crystal's order would be set by the 4f moments, which are left out.", "The strongest bonds, judged by their lengths, form layers, and the shortest contact between those is Br–Br at 3.86 Å.", "The formation energy is relative to hcp Tb (with weak ferromagnetic 5d moments in r²SCAN+rVV10; another order or stacking of that metal may lie slightly lower) and solid Br₂.", "An estimate puts this formula's other structure higher. It rests on a stored DFT result in our DFT code's r²SCAN, shifted by a fit to the scale of our DFT code's r²SCAN+rVV10. Only the shift depends on a structure that a learned potential relaxed.", "Formation energies here have false steps from one lanthanide to the next. The energy above the hull mostly cancels these steps. These calculations overstate the lanthanides' contraction. In our r²SCAN tests against measured cells, insulators' volumes were typically 2% too large with Pr or Nd and 1 to 2% too small with Dy to Tm, against 0.5% too large with Y, La or Lu.", "Each spin is spread over several atoms or lies between them. The spin density's absolute value adds up to 0.68 μB per formula unit, and the moments within atomic spheres, without their signs, to 0.14. The state that counts as parallel spins has a net moment of 0.84 μB per formula unit.", "Its lanthanide's own metal may have a lower magnetic order or stacking than we have counted, which could raise the energy above the hull slightly."]}, "run_times": {"relaxation_and_ground_state": ["Our DFT code, r²SCAN+rVV10 single point, 8 runs: from 6 s (4 atoms, 338 k-points, light settings) to 13 s (4 atoms, 338 k-points, spin-polarised, light settings) on 4 vCPUs (AMD EPYC), summing to 71 s.", "Our DFT code, r²SCAN+rVV10 single point, 21 runs (spin-polarised): from 7 s (4 atoms, 121 k-points, light settings) to 95 s (8 atoms, 1,323 k-points) on 16 vCPUs, summing to 6.9 min.", "Our DFT code, r²SCAN+rVV10 relaxation, 7 runs (spin-polarised): from 8 s (4 atoms, 432 k-points, 2 steps) to 33 s (8 atoms, 1,323 k-points, 6 steps) on 16 vCPUs, summing to 2.3 min.", "Our DFT code, r²SCAN+rVV10 relaxation (4 atoms, 121 k-points, spin-polarised, 5 steps): 11 s on 4 vCPUs (AMD EPYC).", "Our DFT code, r²SCAN+rVV10 single point with band energies, 2 runs (8 atoms, 1,323 k-points, spin-polarised): 26 s (bands at 75 k-points) and 45 s (bands at 47 k-points) on 16 vCPUs (Intel Xeon).", "Together these used 2.9 vCPU-hours."]}}